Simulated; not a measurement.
{"formula": "Mg5Zn3", "space_group": "Cmmm", "property": "relaxed structure and formation energy", "method": {"name": "r²SCAN", "program": "dft", "known_error": "On alloys and other crystals with few anions or none in our tests, it missed measured formation enthalpies by 0.05 eV per atom and volumes by 1.5% on average. Its competing phases and elements may have used any of our builds. Put on one zero, their energies agreed within 0.13 meV per atom in nine of ten, but about one magnetic run in fifty ended in another state."}, "notes": ["A learned potential took the relaxation's first steps, and DFT finished it. No distortion of lower symmetry was looked for, except any that an order of spins or orbitals brings, so the crystal may be unstable against one.", "The hull is built from a list of measured and predicted phases of these elements, in the same method. Most of those were relaxed by a learned potential and then loosely by DFT, which in a few left the potential's cell as it was.", "The states at the Fermi level are averaged over about 0.1 eV.", "A label such as Mg1 counts that element's sites, in the structure's order.", "The formation energy is relative to hcp Mg and hcp Zn."], "values": {"formation_energy_eV_per_atom": -0.035, "energy_above_hull_meV_per_atom": 58, "cohesive_energy_eV_per_atom": 1.66, "band_gap_eV": 0.0, "states_at_fermi_level_per_eV_per_atom": 0.32, "unenhanced_sommerfeld_coefficient_mJ_per_K2_per_mol_of_atoms": 0.75, "density_g_per_cm3": 3.54, "volume_Å3_per_atom": 18.63, "magnetic_order": "none", "dimensions_of_bonding": 3, "is_polar": false, "nearest_neighbours_Å": {"Mg–Zn": 2.75, "Mg–Mg": 2.92}, "neighbours": {"Mg1": "8 Mg (4 at 2.92 and 4 at 3.05 Å) and 4 Zn at 3.05 Å [cuboctahedron]", "Mg2": "6 Zn (4 at 2.90 and 2 at 2.92 Å) and 6 Mg (2 at 2.92 and 4 at 3.21 Å)", "Mg3": "6 Zn (2 at 2.75, 2 at 2.90 and 2 at 2.96 Å) and 7 Mg (2 at 3.05, 1 at 3.15 and 4 at 3.21 Å)", "Zn1": "8 Mg (4 at 2.75 and 4 at 2.92 Å) [cube]", "Zn2": "10 Mg (6 at 2.90, 2 at 2.96 and 2 at 3.05 Å)"}, "shortest_distances_of_other_pairs_Å": {"Zn–Zn": 3.37}, "lowest_mixture_of_other_formulas": [{"formula": "MgZn2", "space_group": "P6_3/mmc", "share_of_atoms": 0.562, "formation_energy_eV_per_atom": -0.165, "structure_is_from": "the Materials Project"}, {"formula": "Mg", "share_of_atoms": 0.438}], "energy_above_that_mixture_meV_per_atom": 58}, "structure": {"cell": {"a": 7.252, "b": 9.132, "c": 4.501}, "sites": [["Mg", "2a", 0, 0, 0], ["Mg", "4e", 0.25, 0.25, 0], ["Mg", "4h", 0.283, 0, 0.5], ["Zn", "2b", 0.5, 0, 0], ["Zn", "4j", 0, 0.225, 0.5]], "relaxed_in": "r²SCAN", "before_relaxation": {"source": "a calculated one from the Alexandria database", "space_group": "Cmmm", "cell": {"a": 7.404, "b": 9.159, "c": 4.547}, "sites": [["Mg", "2a", 0, 0, 0], ["Mg", "4e", 0.25, 0.25, 0], ["Mg", "4h", 0.2841, 0, 0.5], ["Zn", "2b", 0.5, 0, 0], ["Zn", "4j", 0, 0.2213, 0.5]]}}, "notes_on_the_results": {"notes": ["Another structure of this formula, one built by analogy with a form of Mg₅Hg₃, in space group P6_3/mcm, lies 25 meV per atom below the crystal. That structure has a formation energy of −0.061 eV per atom and 19.2 Å³ per atom, and is listed with 16 atoms in its primitive cell. On its own mesh of k-points, that structure's gap is zero in r²SCAN.", "No lower state came from starting with parallel spins."]}, "run_times": {"relaxation_and_ground_state": ["The learned potential PET-MAD, first guess at the structure, which DFT may not use (8 atoms): 15 s on 4 vCPUs (AMD EPYC).", "r²SCAN single point, 5 runs (8 atoms): from 9 s (200 k-points, light settings) to 18 s (588 k-points) on 4 vCPUs (Intel Xeon), summing to 72 s.", "r²SCAN relaxation, 2 runs (8 atoms): 9 s (240 k-points, 6 steps) and 19 s (588 k-points, 8 steps) on 16 vCPUs (Intel Xeon).", "r²SCAN single point with band energies (8 atoms, 288 k-points, bands at 272 k-points): 9 s on 16 vCPUs (Intel Xeon).", "Together these used 16 vCPU-minutes."]}}